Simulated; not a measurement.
{"formula": "Ca4MgPd3", "space_group": "I4/mcm", "property": "relaxed structure and formation energy", "method": {"name": "r²SCAN", "program": "dft", "known_error": "On alloys and other crystals with few anions or none in our tests, it missed measured formation enthalpies by 0.05 eV per atom and volumes by 1.5% on average. Its competing phases and elements may have used any of our builds. Put on one zero, their energies agreed within 0.13 meV per atom in nine of ten, but about one magnetic run in fifty ended in another state."}, "notes": ["A learned potential took the relaxation's first steps, and DFT finished it. No distortion of lower symmetry was looked for, except any that an order of spins or orbitals brings, so the crystal may be unstable against one.", "The hull is built from a list of measured and predicted phases of these elements, in the same method. Most of those were relaxed by a learned potential and then loosely by DFT, which in a few left the potential's cell as it was.", "In our tests the cohesive energies of 22 transition metals missed by 0.4 eV per atom on average, and a compound carries its elements' errors in proportion.", "The states at the Fermi level are averaged over about 0.1 eV.", "A label such as Pd1 counts that element's sites, in the structure's order.", "The formation energy is relative to fcc Ca, hcp Mg and fcc Pd (ferromagnetic in r²SCAN, unlike the real metal; the moments lower that metal by about 10 meV per Pd atom).", "Our list of phases has no other structure of this formula, so none was compared."], "structure": {"cell": {"a": 11.336, "c": 5.82}, "sites": [["Ca", "16k", 0.0826, 0.2176, 0], ["Mg", "4b", 0, 0.5, 0.25], ["Pd", "4a", 0, 0, 0.25], ["Pd", "8h", 0.1486, 0.6486, 0]], "relaxed_in": "r²SCAN", "before_relaxation": {"source": "a calculated one from the Alexandria database", "space_group": "I4/mcm", "cell": {"a": 11.412, "c": 5.845}, "sites": [["Ca", "16k", 0.0825, 0.2173, 0], ["Mg", "4b", 0, 0.5, 0.25], ["Pd", "4a", 0, 0, 0.25], ["Pd", "8h", 0.1493, 0.6493, 0]]}}, "values": {"formation_energy_eV_per_atom": -0.584, "energy_above_hull_meV_per_atom": 31, "cohesive_energy_eV_per_atom": 3.38, "band_gap_eV": 0.0, "states_at_fermi_level_per_eV_per_atom": 0.43, "unenhanced_sommerfeld_coefficient_mJ_per_K2_per_mol_of_atoms": 1.02, "density_g_per_cm3": 4.47, "volume_Å3_per_atom": 23.37, "magnetic_order": "none", "dimensions_of_bonding": 3, "is_polar": false, "nearest_neighbours_Å": {"Mg–Pd": 2.79, "Pd–Pd": 2.91, "Ca–Pd": 3.01}, "neighbours": {"Ca": "6 Pd at 3.01 to 3.37 Å, 7 Ca at 3.20 to 3.73 Å and 2 Mg at 3.64 Å", "Mg": "4 Pd at 2.79 Å, 2 Mg at 2.91 Å and 8 Ca at 3.64 Å", "Pd1": "2 Pd at 2.91 Å and 8 Ca at 3.01 Å", "Pd2": "2 Mg at 2.79 Å and 8 Ca (2 at 3.03, 2 at 3.15 and 4 at 3.37 Å)"}, "lowest_mixture_of_other_formulas": [{"formula": "Ca2MgPd2", "space_group": "Immm", "share_of_atoms": 0.625, "formation_energy_eV_per_atom": -0.658, "structure_is_from": "the Materials Project"}, {"formula": "Ca7Pd3", "space_group": "Pnma", "share_of_atoms": 0.25, "formation_energy_eV_per_atom": -0.503, "structure_is_by_analogy": true}, {"formula": "Ca3Pd2", "space_group": "R-3", "share_of_atoms": 0.125, "formation_energy_eV_per_atom": -0.621, "structure_is_from": "the Materials Project"}], "energy_above_that_mixture_meV_per_atom": 31}, "notes_on_the_results": {"notes": ["The relaxed crystal is itself among the listed phases, one from Alexandria.", "No lower state came from starting with parallel spins."]}, "run_times": {"relaxation_and_ground_state": ["The learned potential PET-MAD, first guess at the structure, which DFT may not use (16 atoms): 9 s on 4 vCPUs (Intel Xeon).", "r²SCAN single point, 4 runs (16 atoms): from 16 s (81 k-points, light settings) to 46 s (24 k-points, spin-polarised) on 4 vCPUs (AMD EPYC), summing to 2.0 min.", "r²SCAN single point (16 atoms, 320 k-points): 14 s on 16 vCPUs (AMD EPYC).", "r²SCAN relaxation (16 atoms, 160 k-points, 4 steps): 16 s on 16 vCPUs (AMD EPYC).", "r²SCAN single point with band energies (16 atoms, 160 k-points, bands at 82 k-points): 20 s on 16 vCPUs (AMD EPYC).", "Together these used 22 vCPU-minutes."]}}